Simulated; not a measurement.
{"formula": "V6ZnAl5", "space_group": "Immm", "property": "electric field gradients and quadrupole couplings", "method": {"name": "r²SCAN", "program": "dft", "known_error": "In our tests on 74 crystals, none a known magnet or with a U, 83 quadrupole couplings lay typically 10% from the measured ones, but small ones can be far off, and in four salts with nearly degenerate d orbitals Fe's Mössbauer splittings were mostly 1.6 to 3 times too large."}, "notes": ["The gradients are for atoms at rest. Vzz is the tensor's principal value of largest size. A coupling is the size of eQVzz/h, for the isotope's tabulated quadrupole moment Q (Stone, IAEA, INDC(NDS)-0833, 2021). A site's number counts its element's sites in the structure's order.", "The gradients are those of the magnetic state, whose order, uneven filling of the orbitals or slight distortion can give a site a gradient or an asymmetry that the structure's symmetry forbids. Where it makes a site's atoms differ, the largest is given. An NQR line leaves out the hyperfine field of that order, which would split it.", "The remaining notes are on the crystal's structure and ground state.", "r²SCAN can give a metal moments that are too large, or that the real one lacks, and can choose the wrong order.", "r²SCAN's large moments on V made several metals' volumes over 5% too large in our tests."], "caution": "Some of these results are doubtful; see the notes after them.", "structure": {"cell": {"a": 4.102, "b": 8.071, "c": 10.557}, "sites": [["V", "4g", 0, 0.2595, 0], ["V", "8l", 0, 0.2458, 0.332], ["Zn", "2b", 0, 0.5, 0.5], ["Al", "2c", 0.5, 0.5, 0], ["Al", "4i", 0, 0, 0.1581], ["Al", "4j", 0.5, 0, 0.3287]], "relaxed_in": "r²SCAN", "starting_structure": "a calculated one from the Alexandria database"}, "values": {"sites": {"V1": {"Vzz_1e21_V_per_m2": -3.53, "asymmetry": 0.81, "isotope": "51V", "quadrupole_coupling_size_MHz": 4.44, "highest_NQR_line_MHz": 0.885}, "V2": {"Vzz_1e21_V_per_m2": -4.07, "asymmetry": 0.75, "isotope": "51V", "quadrupole_coupling_size_MHz": 5.12, "highest_NQR_line_MHz": 1.03}, "Zn": {"Vzz_1e21_V_per_m2": -4.75, "asymmetry": 0.86, "isotope": "67Zn", "quadrupole_coupling_size_MHz": 14.0, "highest_NQR_line_MHz": 3.79}, "Al1": {"Vzz_1e21_V_per_m2": -2.63, "asymmetry": 0.55, "Vzz_axis": "along b", "isotope": "27Al", "quadrupole_coupling_size_MHz": 9.32, "highest_NQR_line_MHz": 2.66}, "Al2": {"Vzz_1e21_V_per_m2": -2.45, "asymmetry": 0.54, "Vzz_axis": "along b", "isotope": "27Al", "quadrupole_coupling_size_MHz": 8.68, "highest_NQR_line_MHz": 2.48}, "Al3": {"Vzz_1e21_V_per_m2": -2.49, "asymmetry": 0.47, "Vzz_axis": "along b", "isotope": "27Al", "quadrupole_coupling_size_MHz": 8.84, "highest_NQR_line_MHz": 2.55}}}, "ground_state": {"method": "r²SCAN", "program": "dft", "energy_above_hull_meV_per_atom": 10, "magnetic_order": "antiferromagnetic"}, "notes_on_the_results": {"notes": ["By Löwdin's projections, Al1's p orbital along the axis of Vzz holds 1.01 electrons, and the two across it 0.76 each on average; Al2's p orbital along the axis of Vzz holds 1.01 electrons, and the two across it 0.86 each on average; Al3's p orbital along the axis of Vzz holds 0.99 electrons, and the two across it 0.77 each on average. These counts move charge from anions to cations, so they compare only between sites with like neighbours, and to about 0.03 electron. In our tests such counts followed large changes of a gradient, but not always those of about 10%.", "At V1, V2 and Zn, a coarser mesh of k-points may change the gradient by up to a quarter, or by 0.04 × 10²¹ V/m² where it is small.", "Where the asymmetry is near 1, Vzz's sign and axis say little."]}, "run_times": {"this_property": ["r²SCAN single point with electric field gradients, 2 runs (12 atoms, spin-polarised): 37 s (540 k-points) and 68 s (1,080 k-points) on 16 vCPUs (AMD EPYC).", "r²SCAN single point (12 atoms, 540 k-points, spin-polarised): 45 s on 16 vCPUs (AMD EPYC).", "Together these used 40 vCPU-minutes."]}}